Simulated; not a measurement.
{"formula": "La4AlSi", "space_group": "R3m", "property": "orbital make-up of the electronic states", "method": {"name": "r²SCAN, with Löwdin's projections of the states", "program": "our DFT code", "known_error": "In our tests on 61 crystals, our DFT code and VASP agreed within 0.05 eV on a centre and 1 point on a share nine times in ten, but another choice of orbitals often changes a share by 10 to 60% of itself, and typically moves a centre by 0.1 eV, or by 0.3 for an early metal's d and 0.7 for a metal's p."}, "notes": ["Our DFT code projects the states on free atoms' orbitals, made orthogonal by Löwdin's method, and our own script averages over energy, so counts and shares are approximate.", "A shell's centre is the mean energy of the middle 80% of its filled states, over all its element's atoms, and its marks are the means around their 10% and 90% points. Its count includes its share of the bonds, so a formally empty shell has one too.", "Energies are from the Fermi level, and states are counted down to −12 eV, or −17 for La 5d, Al 3p and Si 3p. A shell may have gaps between its marks, so its centre is a mean and needn't be a level. Weight in a distant band can pull a mark far out, and the centre too.", "Densities of states are of both spins, and are converged to about 5%, except beside narrow peaks and in dips. Those at the Fermi level are averaged over about 0.1 eV, so beside a steep edge they take in its tail.", "The rest of the states lies in shells that aren't named, such as most elements' outer s, or in no orbital, as between the atoms. Most metals' empty p shells aren't projected on, so their neighbours' counts and shares take in part of that weight.", "The d shell of La is wide enough to take in part of the neighbours' states, so its weight in the filled states and at the Fermi level can be too high.", "The f shell of La is empty in the free atom, so its count is mixed in from other states, and its weight in the filled states and at the Fermi level depends much on the projection."], "caution": "The crystal's structure or ground state is in some doubt; see the notes after the results.", "values": {"filled_shells": {"La 5d": {"electrons_per_atom": 2.2, "centre_eV": -1.27, "lower_mark_eV": -4.1, "upper_mark_eV": -0.2}, "La 4f": {"electrons_per_atom": 0.1, "centre_eV": -1.01, "lower_mark_eV": -3.0, "upper_mark_eV": -0.2}, "Al 3p": {"electrons_per_atom": 2.1, "centre_eV": -1.73, "lower_mark_eV": -4.8, "upper_mark_eV": -0.4}, "Si 3p": {"electrons_per_atom": 2.8, "centre_eV": -1.84, "lower_mark_eV": -2.7, "upper_mark_eV": -0.7}}, "states_at_the_fermi_level_per_eV_per_atom": 0.86, "mean_states_per_eV_per_atom_in_ranges_from_the_fermi_level": {"−1.5 to 0 eV": 0.91, "−0.3 to 0 eV": 0.95, "0 to 0.3 eV": 0.89, "0 to 1.5 eV": 1.36}, "shares_at_the_fermi_level_percent": {"La 5d": 74, "Al 3p": 6, "La 4f": 6, "Si 3p": 4, "the rest": 9}, "states_at_the_fermi_level_per_eV_per_atom_of_its_element": {"La 5d": 0.96, "La 4f": 0.08, "Al 3p": 0.33, "Si 3p": 0.22}}, "structure": {"cell": {"a": 10.365, "c": 24.086}, "sites": [["La", "3a", 0, 0, 0], ["La", "9b", 0.1231, 0.8769, 0.6502], ["La", "9b", 0.1362, 0.8638, 0.4088], ["La", "9b", 0.1883, 0.8117, 0.8028], ["La", "9b", 0.1989, 0.8011, 0.9492], ["La", "9b", 0.2046, 0.7954, 0.1934], ["Al", "3a", 0, 0, 0.7724], ["Al", "9b", 0.2372, 0.7628, 0.5404], ["Si", "3a", 0, 0, 0.207], ["Si", "9b", 0.1454, 0.8546, 0.0685]], "relaxed_in": "r²SCAN", "starting_structure": "a calculated one from the Alexandria database"}, "ground_state": {"method": "r²SCAN", "program": "our DFT code", "energy_above_hull_meV_per_atom": 83, "magnetic_order": "antiferromagnetic"}, "notes_on_the_results": {"notes": ["Within 1.5 eV of the Fermi level the density of states, per eV and atom and averaged over about 0.1 eV, is highest (1.98) at the upper end of that range. Within 1.5 eV of the Fermi level it is lowest (0.62) at −1.30 eV.", "The remaining notes are on the crystal's structure and ground state.", "The crystal's relaxation began in space group F-43m with 24 atoms in the primitive cell, and didn't keep that symmetry.", "DFT often gives a metal weak moments that the real one lacks, so this one's may not be real."]}, "run_times": {"this_property": ["Our DFT code, r²SCAN single point with density of states (48 atoms, 4×4×4 k-mesh, 8×8×8 k-mesh for the density of states, spin-polarised): 87 min on 16 vCPUs (Intel Xeon)."]}}